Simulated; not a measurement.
{"material": "amorphous SiO₂/largely crystalline HfO₂ with an oxide layer of 50% Bi and 50% Ge", "family": "dipole layers between amorphous silica and largely crystalline hafnia", "design": {"dopant": "Ge", "codopant": "Bi", "share": 50}, "added_cations_1e14_per_cm2": {"Bi": 3.63, "Ge": 3.63}, "method": "Learned potentials made this structure. NEP89 quenched the two films, and PET-MAD relaxed them, and then, with every mass set to 25 u, melted the middle of the stack at 5000 K, held it at 3200 K for 4.5 ps, cooled it to 1400 K in 9 ps and then to 100 K, and relaxed it. r²SCAN at 500 eV (PAW, Γ point, dipole correction) then relaxed it for up to 12 steps, towards 0.12 eV/Å. Atoms tagged 0 stayed where the potentials put them, and those tagged 2 moved as one body. The undoped stacks' and crystalline oxides' values were calculated beforehand in the DFT code, with the same PAW files. A threshold shift is the vacuum step of a blank, which is the same stack with a layer of HfO₂, less this stack's.", "check_against_measurements": "This method missed its check: for six elements, differences between mean shifts were 0.32 V off, where 0.25 was allowed and predicting no change gives 0.44. That supports a large change's direction, and not its size. The other quantities are unchecked. No measured shift was compared for Bi. No measured shift was compared for Ge.", "limits": "There is no silicon channel, gate metal or fixed charge, and the layer was put at the interface by hand. The potentials have no explicit long-range electrostatics. PET-MAD's energies favour large dipoles more than r²SCAN's do, so it probably exaggerates differences between layers. The slab's free faces can set its gap. The melt's height is fixed by an assumed volume for each oxide, which the added thickness mostly repeats.", "note": "This is one small glass. Its step scatters from glass to glass by 0.6 to 1.2 V, depending on the layer, so only the mean of many is a prediction. A state's shares are as the DFT code divides it among the atoms, and another division would give other shares.", "zero_of_the_shifts": "The blank only adds HfO₂ to HfO₂, which should shift nothing, yet its vacuum step lies 0.26 ± 0.05 V from that of the stack with no layer, for an unknown cause. So the zero of these shifts is unsure by about that much, and those from the blank were mostly more negative than the measured ones.", "threshold_shift_of_all_cells_V": {"mean": -0.493, "standard_error": 0.067, "cells": 128, "mean_from_the_stack_with_no_layer": -0.228}, "r2SCAN": {"vacuum_step_hafnia_less_silica_eV": -0.522, "slab_gap_eV": 3.513, "highest_filled_state_shares": {"Si": 0.0, "O": 0.95, "Hf": 0.03, "Bi": 0.02, "Ge": 0.0}, "lowest_empty_state_shares": {"Si": 0.01, "O": 0.46, "Hf": 0.03, "Bi": 0.38, "Ge": 0.11}, "threshold_shift_V": -0.882, "largest_force_left_eV_per_angstrom": 0.105, "dopants": {"Bi": {"effective_coordination_number": 3.45, "oxygen_bond_angstrom": 2.16, "share_of_its_oxygens_on_Si": 0.0, "share_of_its_oxygens_on_Hf": 0.69}, "Ge": {"effective_coordination_number": 3.98, "oxygen_bond_angstrom": 1.755, "share_of_its_oxygens_on_Si": 0.31, "share_of_its_oxygens_on_Hf": 0.23}}, "Si_O_Si_bridges": 46, "oxygens_on_one_Si": 4, "O_O_bonds": 0}, "structure_from_the_learned_potentials": {"cell_angstrom": [10.5, 10.5, 29.0], "elements": "Si O Si O O Si Si O Si O O O O Si O Si O O O O Si O Si O O Si Si Si O O O O Si O O Si O O O Si O O O Si O Si O O O O O O O Si Si O O O O O O O Si Si Si O Si O O Si O O O Hf O O O Hf Hf O Hf O O O O O O O O O O Hf O O O Hf O O O Hf O O O O O Hf O O O Hf O Hf O Hf Hf O Hf O O O O O Hf Hf O Hf Hf O O O Hf O Hf Hf O O Hf O O O Hf O Hf Hf O Bi O O O Ge Ge O O Bi Bi Ge O O O Ge O O O Bi O O", "tags": "0000110001101111111110100001111010101101010011010100110011100000000011001221112122121221222111111121221122212212212212111222111122122112212221111111111111111111111111", "positions_angstrom": [[4.75, 7.036, 8.462], [2.42, 5.132, 5.716], [0.911, 1.338, 5.981], [9.968, 1.146, 5.212], [8.289, 0.331, 11.729], [7.328, 5.642, 9.192], [4.015, 5.354, 6.094], [6.361, 6.863, 8.672], [9.177, 10.267, 5.645], [10.366, 8.291, 9.759], [6.512, 8.988, 11.494], [8.077, 5.046, 7.815], [1.67, 3.807, 12.32], [4.149, 0.829, 10.766], [6.356, 4.626, 10.079], [0.391, 8.472, 11.304], [2.876, 4.411, 10.088], [10.045, 7.425, 12.157], [4.452, 1.044, 9.194], [2.232, 8.77, 9.005], [1.553, 4.657, 9.201], [4.184, 5.686, 7.703], [3.05, 8.491, 10.366], [8.884, 2.545, 7.927], [4.571, 6.675, 5.306], [6.017, 2.934, 6.069], [1.333, 4.062, 6.31], [6.822, 0.074, 11.137], [1.94, 7.972, 11.435], [7.807, 6.748, 12.925], [3.635, 9.828, 11.012], [9.097, 10.41, 7.285], [0.163, 3.721, 11.658], [2.568, 8.235, 5.325], [3.036, 1.902, 11.242], [8.727, 3.839, 6.954], [0.255, 10.027, 11.8], [6.952, 0.665, 9.595], [7.56, 3.459, 5.864], [8.948, 6.26, 11.879], [10.188, 4.301, 6.316], [6.577, 6.484, 18.007], [1.618, 2.688, 5.475], [0.97, 7.788, 8.678], [1.26, 6.218, 8.908], [9.775, 0.745, 11.3], [4.386, 8.223, 7.402], [10.161, 2.192, 11.937], [6.209, 0.022, 7.321], [9.876, 0.816, 9.709], [0.701, 8.116, 7.143], [10.209, 9.089, 5.125], [0.318, 4.004, 10.054], [3.018, 3.527, 11.43], [6.171, 10.5, 5.691], [0.667, 1.459, 7.581], [8.405, 6.17, 10.327], [5.517, 0.929, 11.65], [4.137, 7.383, 9.921], [5.818, 1.536, 5.23], [7.659, 10.104, 5.115], [1.819, 3.884, 7.831], [4.148, 8.184, 5.779], [5.887, 1.155, 8.431], [1.2, 8.951, 5.839], [4.926, 4.071, 5.676], [9.696, 1.158, 8.171], [5.078, 9.391, 5.19], [9.675, 4.845, 12.262], [5.819, 4.719, 11.643], [1.77, 10.483, 5.851], [5.759, 2.565, 7.64], [4.038, 8.061, 16.576], [4.386, 2.539, 23.461], [0.386, 9.543, 21.872], [1.538, 0.689, 20.154], [6.221, 1.656, 17.958], [5.56, 9.403, 19.803], [7.052, 7.789, 22.358], [3.211, 1.131, 16.393], [4.388, 6.038, 23.46], [3.243, 0.79, 23.882], [9.08, 2.438, 18.152], [5.685, 7.787, 23.83], [6.834, 9.434, 18.237], [0.388, 6.041, 21.872], [5.636, 9.542, 21.874], [9.579, 7.698, 19.696], [0.433, 4.289, 23.827], [8.162, 2.539, 22.069], [8.164, 6.039, 22.067], [2.832, 4.269, 18.578], [1.617, 7.908, 20.205], [8.22, 1.037, 16.307], [4.252, 4.352, 20.056], [2.931, 7.861, 18.514], [1.474, 9.43, 18.064], [9.454, 0.723, 19.933], [8.492, 4.289, 23.88], [0.277, 6.016, 19.799], [5.633, 2.54, 21.874], [3.244, 7.79, 23.882], [4.358, 7.709, 19.936], [9.346, 9.62, 17.914], [0.383, 2.538, 21.869], [9.638, 2.538, 23.457], [3.242, 4.29, 23.885], [0.426, 0.681, 15.447], [5.684, 4.288, 23.83], [9.64, 9.538, 23.46], [9.053, 7.186, 16.784], [9.637, 6.038, 23.457], [0.436, 0.79, 23.829], [5.545, 5.954, 19.734], [1.801, 4.289, 22.356], [2.914, 9.54, 22.07], [4.83, 2.438, 16.696], [5.636, 6.039, 21.873], [3.836, 2.259, 18.761], [6.862, 7.742, 20.244], [5.558, 3.187, 14.996], [8.494, 0.791, 23.885], [4.388, 9.539, 23.459], [7.051, 0.789, 22.359], [4.017, 6.034, 18.189], [0.173, 9.529, 19.702], [8.05, 7.802, 18.351], [1.306, 2.604, 18.214], [2.911, 2.54, 22.072], [2.915, 6.038, 22.07], [5.665, 2.801, 19.672], [5.684, 0.791, 23.831], [1.8, 0.788, 22.355], [2.478, 0.792, 18.335], [1.532, 4.251, 20.245], [8.163, 9.54, 22.076], [1.803, 7.789, 22.356], [3.077, 9.573, 14.375], [8.494, 7.786, 23.884], [0.435, 7.79, 23.828], [7.05, 4.289, 22.356], [6.826, 4.336, 20.262], [7.995, 0.716, 18.43], [10.439, 2.698, 19.722], [8.242, 9.242, 14.803], [9.8, 2.614, 16.147], [8.372, 3.698, 14.98], [5.449, 6.269, 11.979], [5.701, 4.008, 17.82], [6.323, 7.638, 12.635], [4.518, 9.042, 15.215], [1.601, 6.092, 18.297], [5.499, 8.014, 14.126], [2.252, 0.987, 14.505], [5.221, 5.631, 16.484], [7.041, 3.089, 14.074], [4.452, 3.917, 12.008], [7.264, 1.367, 13.77], [3.434, 3.961, 16.62], [7.327, 0.183, 15.057], [9.586, 4.504, 19.625], [5.621, 10.44, 15.531], [3.898, 9.912, 18.821], [10.035, 8.828, 15.933], [6.933, 3.983, 12.564], [6.63, 0.806, 20.212]]}, "structure_after_r2SCAN": {"cell_angstrom": [10.5, 10.5, 29.0], "elements": "Si O Si O O Si Si O Si O O O O Si O Si O O O O Si O Si O O Si Si Si O O O O Si O O Si O O O Si O O O Si O Si O O O O O O O Si Si O O O O O O O Si Si Si O Si O O Si O O O Hf O O O Hf Hf O Hf O O O O O O O O O O Hf O O O Hf O O O Hf O O O O O Hf O O O Hf O Hf O Hf Hf O Hf O O O O O Hf Hf O Hf Hf O O O Hf O Hf Hf O O Hf O O O Hf O Hf Hf O Bi O O O Ge Ge O O Bi Bi Ge O O O Ge O O O Bi O O", "tags": "0000110001101111111110100001111010101101010011010100110011100000000011001221112122121221222111111121221122212212212212111222111122122112212221111111111111111111111111", "positions_angstrom": [[4.75, 7.036, 8.462], [2.42, 5.132, 5.716], [0.911, 1.338, 5.981], [9.968, 1.146, 5.212], [8.308, 0.313, 11.722], [7.326, 5.648, 9.184], [4.015, 5.354, 6.094], [6.361, 6.863, 8.672], [9.177, 10.267, 5.645], [10.363, 8.296, 9.743], [6.551, 8.986, 11.317], [8.077, 5.046, 7.815], [1.705, 3.834, 12.303], [4.186, 0.83, 10.786], [6.304, 4.676, 10.048], [0.393, 8.471, 11.29], [2.912, 4.425, 10.074], [10.079, 7.395, 12.122], [4.468, 1.037, 9.206], [2.224, 8.784, 8.995], [1.58, 4.664, 9.2], [4.184, 5.686, 7.703], [3.05, 8.507, 10.352], [8.884, 2.545, 7.927], [4.571, 6.675, 5.306], [6.017, 2.934, 6.069], [1.333, 4.062, 6.31], [6.862, 0.084, 11.082], [1.945, 7.978, 11.414], [7.83, 6.821, 12.889], [3.636, 9.842, 10.995], [9.097, 10.41, 7.285], [0.195, 3.721, 11.642], [2.568, 8.235, 5.325], [3.114, 1.943, 11.264], [8.727, 3.839, 6.954], [0.268, 10.023, 11.776], [6.988, 0.724, 9.568], [7.56, 3.459, 5.864], [8.957, 6.255, 11.866], [10.188, 4.301, 6.316], [6.96, 6.924, 17.94], [1.618, 2.688, 5.475], [0.97, 7.788, 8.678], [1.278, 6.221, 8.899], [9.792, 0.745, 11.303], [4.386, 8.223, 7.402], [10.199, 2.195, 11.921], [6.209, 0.022, 7.321], [9.87, 0.826, 9.708], [0.701, 8.116, 7.143], [10.209, 9.089, 5.125], [0.356, 3.995, 10.042], [3.069, 3.569, 11.431], [6.171, 10.5, 5.691], [0.667, 1.459, 7.581], [8.407, 6.16, 10.314], [5.564, 0.906, 11.655], [4.122, 7.386, 9.906], [5.818, 1.536, 5.23], [7.659, 10.104, 5.115], [1.819, 3.884, 7.831], [4.148, 8.184, 5.779], [5.887, 1.155, 8.431], [1.2, 8.951, 5.839], [4.926, 4.071, 5.676], [9.696, 1.158, 8.171], [5.078, 9.391, 5.19], [9.704, 4.845, 12.226], [5.826, 4.83, 11.623], [1.77, 10.483, 5.851], [5.759, 2.565, 7.64], [4.334, 8.538, 16.532], [4.783, 3.005, 23.402], [0.783, 10.008, 21.814], [1.911, 1.164, 20.11], [6.605, 2.099, 17.906], [5.951, 9.867, 19.749], [7.449, 8.255, 22.3], [3.596, 1.523, 16.376], [4.785, 6.504, 23.401], [3.64, 1.256, 23.824], [9.464, 2.873, 18.08], [6.082, 8.253, 23.772], [7.208, 9.879, 18.161], [0.785, 6.507, 21.814], [6.033, 10.007, 21.816], [9.966, 8.139, 19.627], [0.83, 4.755, 23.769], [8.559, 3.005, 22.011], [8.561, 6.505, 22.009], [3.208, 4.726, 18.528], [2.004, 8.366, 20.147], [8.562, 1.449, 16.225], [4.64, 4.818, 19.994], [3.31, 8.316, 18.462], [1.849, 9.901, 18.019], [9.837, 1.165, 19.878], [8.889, 4.755, 23.822], [0.654, 6.457, 19.747], [6.03, 3.006, 21.815], [3.641, 8.256, 23.823], [4.753, 8.174, 19.863], [9.726, 10.068, 17.86], [0.78, 3.004, 21.811], [10.034, 3.004, 23.399], [3.638, 4.756, 23.827], [0.787, 1.178, 15.379], [6.08, 4.754, 23.771], [10.037, 10.004, 23.402], [9.438, 7.631, 16.73], [10.034, 6.504, 23.399], [0.833, 1.256, 23.771], [5.93, 6.416, 19.681], [2.198, 4.755, 22.298], [3.311, 10.006, 22.012], [5.192, 2.847, 16.683], [6.033, 6.504, 21.814], [4.223, 2.716, 18.727], [7.258, 8.21, 20.176], [5.848, 3.525, 14.938], [8.891, 1.257, 23.826], [4.785, 10.005, 23.401], [7.448, 1.255, 22.301], [4.399, 6.488, 18.131], [0.548, 9.973, 19.659], [8.422, 8.252, 18.291], [1.683, 3.053, 18.148], [3.308, 3.006, 22.013], [3.312, 6.504, 22.012], [6.054, 3.261, 19.627], [6.081, 1.257, 23.773], [2.197, 1.254, 22.297], [2.859, 1.242, 18.323], [1.919, 4.706, 20.186], [8.56, 10.006, 22.018], [2.2, 8.255, 22.298], [3.402, 10.058, 14.284], [8.891, 8.252, 23.826], [0.832, 8.256, 23.77], [7.447, 4.755, 22.298], [7.207, 4.8, 20.195], [8.374, 1.161, 18.37], [10.832, 3.135, 19.668], [8.649, 9.635, 14.725], [10.12, 3.073, 16.067], [8.636, 4.099, 14.876], [5.444, 6.375, 11.971], [6.091, 4.443, 17.747], [6.374, 7.74, 12.567], [4.81, 9.462, 15.139], [1.976, 6.538, 18.237], [5.679, 8.316, 14.05], [2.631, 1.493, 14.509], [5.593, 6.04, 16.437], [7.319, 3.412, 14.018], [4.484, 4.0, 12.028], [7.58, 1.712, 13.672], [3.813, 4.386, 16.58], [7.699, 0.549, 14.976], [9.977, 4.94, 19.566], [5.99, 10.781, 15.444], [4.284, 10.388, 18.806], [10.419, 9.266, 15.899], [7.04, 4.189, 12.464], [7.033, 1.258, 20.151]]}, "run_times": ["melt and quench of 2 cells with the learned potential PET-MAD, 64 runs (166 atoms): 2,166 to 7,622 s each on 4 vCPUs (AMD EPYC, Intel Xeon).", "r²SCAN relaxation, 128 runs (166 atoms): 136 to 1,329 s each on 16 vCPUs (AMD EPYC, Intel Xeon).", "HSE06 single point, 4 runs (166 atoms): 404 to 640 s each on 16 vCPUs (AMD EPYC, Intel Xeon)."]}